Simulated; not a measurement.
{"film": "amorphous In–Ga–Zn oxide (In:Ga:Zn = 1:4:1)", "defect": "an added water molecule", "series": "Water molecules in amorphous In–Ga–Zn oxide (In:Ga:Zn = 1:4:1), from site to site", "method": "Plane-wave PAW DFT in our DFT code, at the one k-point (¼, ¼, ¼) and at the film's own fixed lattice. r²SCAN found the structures, with the middle of a smooth cutoff at 330 eV in the searches and then at 540 eV. HSE06, DD-PBE0 and HISS are single points at those structures, at 510 eV. DD-PBE0 has 1/ε∞ = 0.294 of exact exchange, by the film's calculated ε∞, and HISS is a double range-separated hybrid. An even number of electrons was relaxed without spin, and then tested for a lower magnetic state in r²SCAN, but not in the hybrids. \"HSE06, relaxed\" is no single point, but has each structure converged again in HSE06. At each charge DFT relaxed starting structures about the site. Where a first round of those gave a form of the wanted sort, with an even number of electrons, a learned potential proposed more. The lowest form of that sort was taken, which needn't be the lowest in the cell. Where hops were searched, it then settled, step by step, into any lower minimum that it reaches with its charge kept, either over less than 0.2 eV or, if that minimum is no hop away, by a way no higher than its lowest hop. The film wasn't annealed about it. Only the neutral molecule was searched, whole or split into two hydroxyls. For those, each H in turn was also tried on every O within 6 Å of the chosen one, so they needn't be neighbours. The first starts lay within about 3.5 Å of the chosen O, and were followed wherever they relaxed to. No dispersion correction was added, which would lower a molecule's energy in the film. Its turning and rattling are treated as harmonic vibrations, which is crude in a wide void. A formation energy counts from the free molecule at rest. The edges are from a 2×2×2 mesh through Γ. Electrons that spread over more than a quarter of the atoms are the band's, and give no value. Atoms' charges and spins, lengths and harmonic wavenumbers are r²SCAN's, the last with all but the defect's own atoms held. A free energy adds the ideal gases, those atoms' modes and an O₂'s spin states, less the chosen O's three modes for each O of the film that those atoms include or replace, and no other change in the film's vibrations or edges. To see whether the glass itself had relaxed, each of r²SCAN's forms was undone and relaxed, which can miss a gain. A form one hop away wasn't, and may include one. It's the end of a hop that was recorded, and others may end lower. In, Ga and Zn count as bonded to O, F or N within 2.65, 2.35 and 2.5 Å, and to Cl within 0.35 more. Two anions are bonded within 2.1 Å, or 2.3 with Cl. A metal's count of O leaves out an added O₂. Its bond to O is broken or made if it passes that length by 0.15 Å on both sides. Coordinates are in Å from the middle of the defect's anions, or from the O that has most of a lone hole, as are a form's distances to the chosen site and to other forms. The film's change leaves out any atom that is added or taken out, with its bonds.", "film's_making": "The film is modelled by 8 cubic, periodic and stoichiometric cells of 174 atoms, with no surface and no hydrogen of their own. A learned potential cooled each from a melt, at 10 K/ps from 1,900 to 700 K, at no pressure. r²SCAN relaxed the cells to zero pressure, though a cube keeps a shear stress of about 1 GPa, and aged them: it put a vacancy (neutral, and +2) or a proton at each O, or a hydride beside each metal atom, relaxed, undid that and relaxed again, and kept any form that was over 0.04 eV lower with no O–O or metal–metal bond. A wider search can still find lower ones. A sputtered or ALD film isn't made so, and its structure may differ.", "known_errors": "At 30 sites of ten such defects in three compositions, r²SCAN's search was repeated with up to twice the starts and other random shakes. Of their 55 forms, 51 kept their energy within 0.05 eV. The other four differed by 0.3 to 0.5 eV (20 to 35% of r²SCAN's mean gap), two each way, so a search can miss a lower form. In cells four times as large, relaxed again in r²SCAN at the lower cutoff and with no new search, 55 formation energies moved by 0.13 eV, and 39 levels by 0.12 (root mean squares; both about 9% of that gap). Those of charged added O, of two holes and of two trapped electrons moved by up to 0.5. At the same structures, 16 r²SCAN levels differed in VASP by 0.04 eV, and 47 formation energies by 0.08 (root mean squares; 3 and 6% of that gap).", "lab_check": "No energy or level of this defect in an amorphous film was compared with a measurement, so those and their trends with composition are unchecked. In crystals, the enthalpies of making Zn(OH)₂, GaOOH and In(OH)₃ from their metals' oxides and water vapour were compared with measured ones, at 298 K and with r²SCAN's harmonic modes. HSE06's were 20% off (0.14 eV for each H₂O; a root mean square), within our bar of 0.2 eV, DD-PBE0's 19%, HISS's 18% and r²SCAN's 6%. HSE06's changes between metals were off by 97% of the measured changes (0.2 eV), which misses our bar of 50%, mostly as it binds GaOOH's water too weakly. The other hybrids' were about as far off, and r²SCAN's by 25%.", "cell": {"atoms": "In12 Ga48 Zn12 O102", "side_Å": 12.86, "film's_density_g/cm³": 5.53}, "site": "cell 5, site 155, an O that was chosen beside its cell's widest void", "cell's_gap_eV": {"r²SCAN": 1.69, "HSE06": 2.87, "DD-PBE0": 4.02, "HISS": 3.81, "HSE06, relaxed": 2.9}, "charges": [{"charge": "0", "starting_structures": "180", "it_is": "a whole molecule", "its_anions": [{"atom": "O", "its_metals_(and_how_many_O_each_has)": "In at 2.24 Å (6 O)", "Bader_charge_e": -1.28}], "hydrogen": [{"nearest_O_Å": 0.988, "next_O_Å": 1.68, "between_those_O_Å": 2.65, "nearest_O's_metals": "In at 2.24 Å (6 O)", "other_H_Å": 1.613, "Bader_charge_e": 0.62}, {"nearest_O_Å": 0.999, "next_O_Å": 1.63, "between_those_O_Å": 2.63, "nearest_O's_metals": "In at 2.24 Å (6 O)", "other_H_Å": 1.613, "Bader_charge_e": 0.64}], "from_the_chosen_site_Å": 2.64, "film's_change": {"furthest_move": "O by 0.21 Å"}, "atoms_within_3.5_Å_xyz": "O 0.00 0.00 0.00; H 0.15 0.69 0.69; H -0.68 0.34 -0.65; In -0.91 -1.91 0.73; O -1.85 0.74 -1.71; O 0.71 1.78 1.83; O -1.77 -0.36 2.05; O 2.53 -0.23 -1.15; Ga 2.35 -1.47 0.32; O -0.99 -2.06 -1.63; O 0.97 -2.63 0.09; O 2.24 -0.77 2.04; O -1.00 2.96 -0.26; Ga 0.64 3.25 0.65; O 1.72 2.80 -0.83; Ga 2.98 1.47 -0.69; Ga -1.28 2.49 -2.05", "its_own_atoms'_wavenumbers_cm⁻¹": [3233, 3029, 1625, 1014, 904, 734, 367, 289, 243], "formation_energy_eV": {"r²SCAN": -0.57, "HSE06": -0.25, "DD-PBE0": -0.29, "HISS": -0.37, "HSE06, relaxed": -0.25}, "to_add_for_a_free_energy_eV": {"against": "0.01 bar of H₂O", "100 °C": 0.87}, "lowest_form_of_the_other_sort": {"it_is": "two hydroxyls", "its_anions": [{"atom": "O", "its_metals_(and_how_many_O_each_has)": "Ga at 1.91 Å (4 O), Ga at 2.03 Å (5 O), Zn at 2.43 Å (5 O)", "Bader_charge_e": -1.31}, {"atom": "O", "its_metals_(and_how_many_O_each_has)": "Ga at 1.87 Å (4 O), Ga at 2.24 Å (5 O), Ga at 2.29 Å (5 O)", "Bader_charge_e": -1.31}], "hydrogen": [{"nearest_O_Å": 0.998, "next_O_Å": 1.69, "between_those_O_Å": 2.68, "nearest_O's_metals": "Ga at 1.91 Å (4 O), Ga at 2.03 Å (5 O), Zn at 2.43 Å (5 O)", "other_H_Å": 4.398, "Bader_charge_e": 0.63}, {"nearest_O_Å": 0.984, "next_O_Å": 1.76, "between_those_O_Å": 2.68, "nearest_O's_metals": "Ga at 1.87 Å (4 O), Ga at 2.24 Å (5 O), Ga at 2.29 Å (5 O)", "other_H_Å": 4.398, "Bader_charge_e": 0.62}], "from_the_chosen_site_Å": 5.44, "film's_change": {"furthest_move": "O by 0.96 Å", "move_over_0.5_Å": "1 O"}, "atoms_within_3.5_Å_xyz": "H -0.99 0.19 -0.88; O -0.73 1.08 0.53; Ga 1.96 -0.49 0.15; O 1.47 0.11 -1.50; O -1.28 -0.34 -1.67; O 1.28 0.34 1.67; Ga -0.90 0.11 2.13; Ga 0.61 2.38 0.87; O 1.58 -2.27 0.25; Ga 0.30 -0.65 -2.72; O -0.93 -1.69 2.04; Ga -0.10 -2.80 0.90; H 1.93 0.27 2.41; O 2.15 2.37 -0.21; Zn -2.61 -2.16 -0.76", "its_own_atoms'_wavenumbers_cm⁻¹": [3345, 3085, 1256, 1138, 951, 814, 556, 541, 414, 372, 238, 231], "formation_energy_eV": {"r²SCAN": -0.54, "HSE06": -0.22, "DD-PBE0": -0.27, "HISS": -0.29, "HSE06, relaxed": -0.23}, "to_add_for_a_free_energy_eV": {"against": "0.01 bar of H₂O", "100 °C": 0.87}}}], "two_hydroxyls_over_the_whole_molecule_eV": {"r²SCAN": 0.04, "HSE06": 0.03, "DD-PBE0": 0.02, "HISS": 0.08, "HSE06, relaxed": 0.02}, "note_on_the_runs": "A run of rough relaxations has up to four, with the time of all and the steps of the longest.", "run_times": ["rough r²SCAN relaxations of a search, in our DFT code, 49 runs (174 to 177 atoms): 72 to 2,596 s each on 4 vCPUs (AMD EPYC, Intel Xeon).", "relaxations with a learned potential, and not DFT (177 atoms): 6 s on one shared H100.", "r²SCAN relaxation and single point, in our DFT code, 3 runs (174 to 177 atoms): 266 to 518 s each on 8 vCPUs (AMD EPYC, Intel Xeon).", "single points in HSE06, DD-PBE0, HISS, with the search for lower states, in our DFT code, 3 runs (174 to 177 atoms): 40 to 42 s each on one H100.", "HSE06 relaxation and single point, in our DFT code, 3 runs (174 to 177 atoms): 23 to 29 s each on one H100.", "r²SCAN force constants by finite differences, in our DFT code, 3 runs (174 to 177 atoms): 564 to 1,174 s each on 8 vCPUs (Intel Xeon).", "the molecule H₂O in each method, with its modes, in our DFT code (3 atoms): 141 s on 8 vCPUs (AMD EPYC).", "single points in r²SCAN, HSE06, DD-PBE0, HISS, with the search for lower states, in our DFT code (174 atoms): 129 s on one H100.", "single points in HSE06, with the search for lower states, in our DFT code (174 atoms): 39 s on one H100."]}